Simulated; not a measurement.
{"formula": "NiPS3", "space_group": "R-3", "property": "band gap", "method": {"name": "HSE06, without phonons or spin–orbit coupling", "program": "dft", "known_error": "In our tests on 44 magnetic insulators of 3d metals, HSE06 missed the measured gap, mostly an edge of absorption, by 0.7 eV on average, and was usually too wide."}, "notes": ["Whether the gap is direct is judged in the zone of the magnetic cell, which is twice as large as the crystal's primitive cell and folds its bands.", "HSE06 can open a false gap in a magnetic chalcogenide, pnictide or intermetallic compound of V, Cr, Fe, Co or Ni that is really a metal, or make a real gap far too wide: in one of our tests three times the measured one.", "Excitations within a partly filled d shell can absorb light far below this gap.", "The remaining notes are on the crystal's structure and ground state.", "r²SCAN+rVV10 can choose the wrong magnetic order, or give one to a crystal that really has none."], "values": {"band_gap_eV": 2.93, "gap_type": "indirect", "least_direct_gap_eV": 3.05}, "measured": ["Measured on NiPS3 (C2/m): band gap 1.6 eV.", "Measured on NiPS3 (monoclinic layered, C2/m): band gap 1.8 eV (single crystal, spectroscopic ellipsometry).", "Measured on NiPS3 (monoclinic, C2/m): band gap 1.6 eV (approximate).", "Measured on NiPS3 (monoclinic, C2/m): optical gap 1.6 eV.", "Measured on NiPS3 (C2/m): optical gap 1.8 eV (roughly, the onset of absorption above weak d–d peaks, between 10 and 400 K, by spectroscopic ellipsometry, on a single crystal).", "Measured on NiPS3 (phase not stated): optical gap 1.8 eV (20 K, charge-transfer gap, antiferromagnetic state, approximate, optical absorption)."], "structure": {"cell": {"a": 5.807, "c": 19.025}, "sites": [["Ni", "6c", 0, 0, 0.1666], ["P", "6c", 0, 0, 0.4431], ["S", "18f", 0.0001, 0.3424, 0.4198]], "relaxed_in": "r²SCAN+rVV10", "starting_structure": "a calculated one from the Open Quantum Materials Database"}, "ground_state": {"method": "r²SCAN+rVV10", "program": "dft", "energy_above_hull_meV_per_atom": 0, "band_gap_eV": 1.54, "magnetic_order": "antiferromagnetic"}, "run_times": {"this_property": ["HSE06 single point with band energies (20 atoms, 18 k-points, bands at 10 k-points, spin-polarised): 70 s on 16 vCPUs (AMD EPYC)."]}}